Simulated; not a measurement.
{"title": "Selective deposition: a molecule's loss from a full layer of Hacac [acetylacetone (enol)] on a disordered RuO₂ layer on Ru(0001), with 3.8 OH per nm² (a model of ruthenium's native oxide), by H₂ [hydrogen]", "notation": "A star marks what is bound to the surface. Where an atom or a bond is called the face's, it may be the layer's.", "scope": "Only a few sorts of loss were searched, and “the by-product” is whatever leaves the layer. The co-reactant has to react within the layer. Any that splits elsewhere on the metal and diffuses in is left out. No other isomer of what leaves was searched.", "series": [{"series": "Selective deposition: a molecule's loss from a layer of Hacac [acetylacetone (enol)] on each surface, by H₂ [hydrogen]", "what_changes": "the surface"}, {"series": "Selective deposition: a molecule's loss from a layer of each inhibitor on a disordered RuO₂ layer on Ru(0001), with 3.8 OH per nm² (a model of ruthenium's native oxide), by H₂ [hydrogen]", "what_changes": "the inhibitor"}, {"series": "Selective deposition: a molecule's loss from a layer of Hacac [acetylacetone (enol)] on a disordered RuO₂ layer on Ru(0001), with 3.8 OH per nm² (a model of ruthenium's native oxide), by each co-reactant", "what_changes": "the co-reactant"}], "method": {"slab": "The slab has 3 atomic layers of the metal, of which the lowest is held at the bulk's places, under 16 formula units of RuO₂ that a learned potential cooled from 1400 K. r²SCAN+rVV10 chose the places of three split water molecules, and then relaxed shaken forms and the potential's annealed ones, until 60 further shakes gained under 0.02 eV. It carries a layer of C₅H₇O₂ from Hacac, held by O–Ru bonds, in place of some of the face's OH (Hacac + OH* → C₅H₇O₂* + H₂O), with 4 in the cell, or 2.5 per nm². Learned potentials proposed that packing, and it's full by our own criterion. For each sort of loss up to three molecules were tried, from the half that the potential finds better held (or the nearest pairs, for a disulfide), and the easiest is given. A weaker one may go sooner, and the last ones later. For this record DFT relaxed all but the 25 held atoms of the slab's 180 (Ru₉₁C₂₀H₃₀O₃₉), in a periodic cell of 13.49 by 13.49 Å at 120° (1.57 nm²) that is 30 Å high.", "dft": "Plane-wave PAW DFT, with a cutoff of 540 eV (around which the plane waves fade out), the single k-point (0.25, 0.25), Gaussian smearing of 0.2 eV and a dipole correction. Each gas is one molecule in a box, at the same cutoff. Structures were converged on r²SCAN+rVV10's own forces, to 0.03 eV/Å unless a doubt says otherwise, by our optimiser, in which a learned potential only chooses the next point. Each energy is then a single point with a search for lower electronic states, magnetic ones included. The values in optB88-vdW, rev-vdW-DF2 and RPBE are such single points on r²SCAN+rVV10's structures, and not those methods' own minima or saddles. RPBE has no dispersion term, so can put a state that dispersion binds, as it does a large adsorbed molecule, far too high.", "search_for_poses": "The bound state is the lowest unreacted one that the searches for reactions met, so only places near the reacting sites were tried.", "search_for_reactions": "The sorts of reaction were chosen by rule, from the molecule's groups and the face's sites. Each was searched with the potential PET-MAD (PET-MAD-S 1.6, learned from r²SCAN without spin), with D3(BJ) added, from many docked starts at a few sites of each kind, by climbing from half-made bonds and by driving them. DFT followed the likeliest paths of the likeliest sorts, going by their tops and by how firmly their products are held. A product is its own path's, and a lower one may lie at another site. A saddle has a negative curvature in DFT, and was followed down on both sides. No barrier was searched for between the gas, the bound state and a path's own start. A lower path, or another reaction altogether, may exist.", "states": "All of these are r²SCAN+rVV10's, unless a key names another method. An atom's number is its place in the cell, and a bonded neighbour is any atom within about 1.3 times the sum of the covalent radii, which at a saddle can be a mere contact. Energies count from the surface before the step, with any arriving gas far away. An imaginary wavenumber is from DFT's curvature along a direction that the optimiser's model gave, so its size is a lower limit. Atoms' moments are Hirshfeld's. Where a molecule has no bound empty level, its LUMO is a state of its box. The dipole is the whole cell's, and is positive where its positive end is on top. Lists of vibrations hold the other atoms still, and so can give a smaller imaginary one. Positions are those of the molecule and the atoms that hold it, with the vacuum along +z."}, "known_errors": ["This method's transition states missed our check against measurements: r²SCAN+rVV10 put 18 of 19, mostly of small molecules on silicon and metals, lower against the gas than experiments do, and was off by 0.38 eV on average (76% of their mean size, or 3.7 decades in a rate at 250 °C), and rev-vdW-DF2 by 0.30 eV (59%). A second check judged r²SCAN+rVV10's mean errors by pass marks that we fixed beforehand. Its measurements are mostly of small molecules, and its desorptions mostly of weakly bound ones, near 200 K. The 55 free-energy barriers to desorption from metals were 22% off, mostly too high, which passes, but is no better than guessing one value for all (rev-vdW-DF2 was 30% off, mostly too low, and misses). Without Au and Ag r²SCAN+rVV10's error is 32%, which would miss. The 31 on bare oxides and graphite were 18% off, which passes (rev-vdW-DF2 was 29% off, and misses). The 20 prefactors of desorption were 1.5 decades off, mostly too high, which only just passes, but is no better than guessing one value for all. The 16 free-energy barriers to a first reaction on metals were 26% off, mostly too low, which misses (rev-vdW-DF2 was 26% off, mostly too low, and misses). The 14 free-energy barriers to a layer's decomposition on metals were 51% off, mostly too high, which misses, and is no better than guessing one value for all (rev-vdW-DF2 was 50% off, and misses). The worst was four times too high, in a perfect layer that left its fragments no free site, and 3 more layers gave no value. The 10 chances that a precursor reacts at a collision were 4.2 decades off, too high in 8, which misses, and is no better than guessing one value for all (rev-vdW-DF2 was 4.0 decades off, too high in 8, and misses). About half of those references are our estimates from the dose that saturates a face, whereas the calculation is for its best site. The 12 chances that H₂ or CH₄ reacts at a collision with a metal were 1.6 decades off, too high in 12, which passes (rev-vdW-DF2 was 1.0 decades off, too high in 10, and passes). The 43 full layers' densities were 27% off, which misses. On metals the outcome was right for 42 of 43 molecules that react on heating, and 18 of 27 that leave whole, which misses. Another 5 of its slowest cases hadn't ended. No rate was checked for a precursor of Mo, Ru or Hf, on a native oxide, or for any precursor on a layer.", "Outside the rates, energies are electronic ones, extrapolated to no smearing, with no zero-point, thermal or entropy terms and no spin–orbit coupling. They hold for this slab and coverage, and the slab's size wasn't varied for this case.", "The layer is one small, perfect patch, and its neighbours' rearranging adds noise to every energy. A molecule beside a gap, a step or an earlier loss may go much sooner. One that has made further bonds to the face or to its neighbours, which this layer leaves out, may go much later.", "These are calculated steps on ideal slabs, and no forecast of whether or where a film grows, even where the methods agree. A rule that we built on such steps called 22 of 50 published cases of selective deposition rightly (44%), where always saying “no selectivity” gets 25."], "doubts": ["Some of these results are doubtful; see the notes after them."], "binding": {"value": {"quantity": "adsorption energy, which is negative where it binds. With its sign turned it's the barrier to desorption, if none lies in the way of adsorption", "eV": {"r²SCAN+rVV10": -0.1, "optB88-vdW": -0.14, "rev-vdW-DF2": -0.1, "RPBE": 0.08}, "agreement": "The slab's 3 methods with dispersion agree on the sign, and span 0.04 eV, or 40% of r²SCAN+rVV10's value. RPBE, without dispersion, has the opposite sign to r²SCAN+rVV10."}, "held_by": "no bond or hydrogen bond, going by distances", "shortest_distances_Å": {"its H to the face's O": 2.63}, "states": {"the surface alone": {"bonded_neighbours_Å": {"O131": "C129 1.27, Ru117 2.04", "O155": "C154 1.27, Ru90 2.02"}, "bader_charges_e": {"O131": -1.12, "O155": -1.12}, "moments_muB": {"cell": -2.26, "O131": 0.01, "O155": -0.01}, "work_function_eV": 3.94, "cell's_moment_by_method_muB": {"r²SCAN+rVV10": 2.3, "rev-vdW-DF2": 0.0, "optB88-vdW": 0.0, "RPBE": 0.0}, "dipole_e_Å": 1.15}, "the free molecule": {"bonded_neighbours_Å": {"H181": "H182 0.74"}, "bader_charges_e": {"H181": 0.0}, "homo_lumo_gap_eV": {"r²SCAN+rVV10": 10.91}}, "the bound molecule": {"bonded_neighbours_Å": {"O131": "C129 1.27, Ru117 2.03", "O155": "C154 1.27, Ru90 2.02", "H181": "H182 0.75"}, "bader_charges_e": {"O131": -1.12, "O155": -1.12, "H181": 0.04, "sum over the atoms from the gas": 0.0}, "moments_muB": {"cell": -2.27, "O131": 0.01, "O155": -0.01, "H181": 0.0}, "work_function_eV": 3.96, "dipole_e_Å": 1.14}}, "vibrations": {"method": "r²SCAN+rVV10, harmonic, with imaginary wavenumbers written as negative", "moving_atoms": "H2", "zero_point_energy_less_the_reactants_eV": 0.06, "wavenumbers_per_cm": [4368, 288, 235, 206, 119, 105]}, "positions_Å": "Ru90 9.17 2.74 14.12; Ru117 12.07 2.00 14.07; C129 12.42 1.62 16.95; O131 12.25 2.48 16.04; C154 8.77 2.72 17.04; O155 9.52 3.10 16.08; H181 11.51 4.97 16.45; H182 11.73 5.59 16.81"}, "notes_on_the_binding": ["In optB88-vdW the atoms' moments differ much from r²SCAN+rVV10's in the surface alone and the bound molecule.", "In rev-vdW-DF2 the atoms' moments differ much from r²SCAN+rVV10's in the surface alone and the bound molecule.", "In RPBE the atoms' moments differ much from r²SCAN+rVV10's in the surface alone and the bound molecule."], "reactions": [{"sort": "the group's replacement by the co-reactant", "equation": "C₅H₇O₂* + H₂ → Hacac + H*", "reacting_bonds": {"where_the_path's_search_began": "at a Ru atom bonded to six O, for the second molecule that was tried", "bonds_to_form": ["H182–O131"], "bonds_to_break": ["H181–H182"], "pairs_that_the_search_drew_together": ["H181–Ru117"], "bonds_free_to_break_or_stay": ["O127–Ru93", "O127–Ru117", "O131–Ru117"]}, "outcome": "One saddle was found on the path. The product has a lower form, which a learned potential found and DFT relaxed, and the way to it wasn't calculated.", "values": [{"quantity": "barrier, from the bound molecule to the highest saddle", "eV": {"r²SCAN+rVV10": 1.4, "optB88-vdW": 1.34, "rev-vdW-DF2": 1.31, "RPBE": 1.14}, "agreement": "The slab's 3 methods with dispersion span 0.09 eV, or 6% of r²SCAN+rVV10's value."}, {"quantity": "energy of the highest saddle, from the reactants apart", "eV": {"r²SCAN+rVV10": 1.3, "optB88-vdW": 1.2, "rev-vdW-DF2": 1.21, "RPBE": 1.22}, "agreement": "The slab's 3 methods with dispersion agree on the sign, and span 0.10 eV, or 8% of r²SCAN+rVV10's value. RPBE, without dispersion, has the same sign as r²SCAN+rVV10."}, {"quantity": "reaction energy with all the products on the surface, from the reactants apart", "eV": {"r²SCAN+rVV10": 0.3, "optB88-vdW": 0.34, "rev-vdW-DF2": 0.3, "RPBE": 0.26}, "agreement": "The slab's 3 methods with dispersion agree on the sign, and span 0.04 eV, or 13% of r²SCAN+rVV10's value. RPBE, without dispersion, has the same sign as r²SCAN+rVV10."}, {"quantity": "reaction energy with the by-product in the gas, from the reactants apart", "eV": {"r²SCAN+rVV10": 2.04, "optB88-vdW": 1.92, "rev-vdW-DF2": 1.62, "RPBE": 0.0}, "agreement": "The slab's 3 methods with dispersion agree on the sign, and span 0.42 eV, or 21% of r²SCAN+rVV10's value."}, {"quantity": "the same, with the product in its settled form", "eV": {"r²SCAN+rVV10": 1.35, "optB88-vdW": 1.35, "rev-vdW-DF2": 1.02, "RPBE": -0.43}, "agreement": "The slab's 3 methods with dispersion agree on the sign, and span 0.33 eV, or 24% of r²SCAN+rVV10's value. RPBE, without dispersion, has the opposite sign to r²SCAN+rVV10."}, {"quantity": "desorption energy of the by-product, which includes the surface's relaxation afterwards, with no barrier searched for", "eV": {"r²SCAN+rVV10": 1.74, "optB88-vdW": 1.58, "rev-vdW-DF2": 1.31, "RPBE": -0.26}, "agreement": "The slab's 3 methods with dispersion agree on the sign, and span 0.43 eV, or 25% of r²SCAN+rVV10's value. RPBE, without dispersion, has the opposite sign to r²SCAN+rVV10."}], "notes": ["In optB88-vdW the atoms' moments differ much from r²SCAN+rVV10's in the surface before the step, the path's start, the saddle, the path's end, the surface after the step and the settled product.", "In rev-vdW-DF2 the atoms' moments differ much from r²SCAN+rVV10's in the surface before the step, the path's start, the saddle, the path's end, the surface after the step and the settled product.", "In RPBE the atoms' moments differ much from r²SCAN+rVV10's in the surface before the step, the path's start, the saddle, the path's end, the surface after the step and the settled product."], "states": [{"state": "the path's start", "is": "a minimum", "energy_eV": -0.1, "lengths_Å": {"H182–O131": 3.25, "H181–H182": 0.75, "H181–Ru117": 3.85, "O127–Ru93": 2.24, "O127–Ru117": 2.04, "O131–Ru117": 2.03}, "bonded_neighbours_Å": {"Ru93": "O77 1.93, O118 1.94, O78 2.00, O97 2.04, O127 2.24, Ru75 2.53, Ru71 2.59, Ru51 2.98", "Ru117": "O110 1.85, O109 1.85, O112 2.01, O131 2.03, O127 2.04, O77 2.06", "O127": "C126 1.30, Ru117 2.04, Ru93 2.24", "O131": "C129 1.27, Ru117 2.03", "H181": "H182 0.75", "H182": "H181 0.75"}, "bader_charges_e": {"Ru93": 1.32, "Ru117": 1.88, "O127": -1.17, "O131": -1.12, "H181": 0.04, "H182": -0.04, "sum over the atoms from the gas": 0.0}, "moments_muB": {"cell": -2.27, "Ru93": 0.02, "Ru117": 0.76, "O127": 0.01, "O131": 0.01, "H181": 0.0, "H182": 0.0}, "work_function_eV": 3.96, "dipole_e_Å": 1.14}, {"state": "the saddle", "is": "a saddle", "energy_eV": 1.3, "lengths_Å": {"H182–O131": 1.93, "H181–H182": 0.76, "H181–Ru117": 2.35, "O127–Ru93": 2.24, "O127–Ru117": 2.1, "O131–Ru117": 3.0}, "angles_deg": {"H181–H182–O131": 163, "Ru117–O131–H182": 52}, "imaginary_wavenumber_per_cm": 361, "bonded_neighbours_Å": {"Ru93": "O77 1.92, O118 1.93, O78 2.01, O97 2.04, O127 2.24, Ru75 2.55, Ru71 2.62, Ru51 3.00", "Ru117": "O109 1.84, O110 1.86, O77 1.98, O112 2.00, O127 2.10", "O127": "C126 1.32, Ru117 2.10, Ru93 2.24", "O131": "C129 1.24", "H181": "H182 0.76", "H182": "H181 0.76"}, "bader_charges_e": {"Ru93": 1.33, "Ru117": 1.82, "O127": -1.16, "O131": -1.2, "H181": 0.0, "H182": 0.04}, "moments_muB": {"cell": -2.74, "Ru93": 0.01, "Ru117": 0.79, "O127": 0.02, "O131": 0.0, "H181": 0.0, "H182": 0.0}, "work_function_eV": 4.21, "dipole_e_Å": 0.92}, {"state": "the path's end", "is": "a minimum", "energy_eV": 0.3, "lengths_Å": {"H182–O131": 0.99, "H181–H182": 2.52, "H181–Ru117": 1.57, "O127–Ru93": 2.38, "O127–Ru117": 2.17, "O131–Ru117": 3.45}, "bonded_neighbours_Å": {"Ru93": "O77 1.91, O118 1.95, O78 2.00, O97 2.04, O127 2.38, Ru75 2.54, Ru71 2.60, Ru51 2.98", "Ru117": "H181 1.57, O109 1.84, O110 1.85, O112 1.98, O127 2.17, O77 2.24", "O127": "C126 1.30, Ru117 2.17, Ru93 2.38", "O131": "H182 0.99, C129 1.31", "H181": "Ru117 1.57", "H182": "O131 0.99"}, "bader_charges_e": {"Ru93": 1.28, "Ru117": 1.61, "O127": -1.21, "O131": -1.18, "H181": -0.13, "H182": 0.65}, "moments_muB": {"cell": -2.86, "Ru93": 0.01, "Ru117": 0.89, "O127": 0.01, "O131": 0.0, "H181": -0.01, "H182": 0.0}, "work_function_eV": 3.75, "dipole_e_Å": 1.32}, {"state": "the surface after the step", "is": "a minimum", "lengths_Å": {"H181–Ru117": 1.58}, "bonded_neighbours_Å": {"Ru93": "O77 1.91, O118 1.93, O78 1.99, O97 2.04, Ru75 2.58, Ru71 2.60, Ru51 2.99", "Ru117": "H181 1.58, O109 1.83, O110 1.86, O112 1.97, O77 2.19", "H181": "Ru117 1.58"}, "bader_charges_e": {"Ru93": 1.14, "Ru117": 1.5, "H181": -0.13}, "moments_muB": {"cell": -1.96, "Ru93": 0.02, "Ru117": 0.92, "H181": -0.01}, "work_function_eV": 4.32, "cell's_moment_by_method_muB": {"r²SCAN+rVV10": 2.0, "rev-vdW-DF2": 0.0, "optB88-vdW": 0.0, "RPBE": 0.0}, "dipole_e_Å": 0.83}, {"state": "the leaving gas", "is": "a molecule of C₅H₈O₂", "lengths_Å": {"H182–O131": 1.03}, "bonded_neighbours_Å": {"O127": "C126 1.25", "O131": "H182 1.03, C129 1.31", "H182": "O131 1.03"}, "bader_charges_e": {"O127": -1.2, "O131": -1.2, "H182": 0.64}, "homo_lumo_gap_eV": {"r²SCAN+rVV10": 4.08}}, {"state": "the settled product", "bonded_neighbours_Å": {"Ru93": "H181 1.90, O77 1.95, O118 1.97, O78 2.01, O97 2.03, Ru75 2.63, Ru71 2.65, Ru51 3.05", "Ru117": "H181 1.76, O110 1.87, O109 1.88, O77 1.91, O112 2.02", "H181": "Ru117 1.76, Ru93 1.90"}, "bader_charges_e": {"Ru93": 1.2, "Ru117": 1.57, "H181": -0.23}, "moments_muB": {"cell": -2.0, "Ru93": 0.06, "Ru117": 0.46, "H181": 0.0}, "work_function_eV": 4.37, "dipole_e_Å": 0.78}], "vibrations_at_its_top": {"method": "r²SCAN+rVV10, harmonic, with imaginary wavenumbers written as negative", "moving_atoms": "C5H9O2", "zero_point_energy_less_the_reactants_eV": 0.07, "wavenumbers_per_cm": [4155, 3174, 3135, 3131, 3086, 3074, 3018, 2982, 1656, 1559, 1468, 1462, 1454, 1445, 1384, 1366, 1360, 1245, 1202, 1037, 1026, 1017, 1009, 942, 917, 799, 720, 656, 645, 595, 554, 531, 498, 441, 392, 364, 303, 241, 236, 170, 164, 137, 97, 85, 71, 54, 48, -353]}, "positions_Å": {"the saddle": "O77 5.21 12.85 12.24; Ru93 6.37 11.32 12.34; O109 6.90 14.62 13.89; O110 3.63 12.98 14.29; O112 4.16 15.25 13.52; Ru117 5.32 13.70 14.02; C125 5.26 9.71 15.17; C126 5.73 11.08 15.52; O127 6.14 11.83 14.51; C128 5.77 11.46 16.84; C129 6.35 12.66 17.36; C130 6.55 12.71 18.87; O131 6.74 13.60 16.67; H132 6.09 9.10 14.80; H133 4.50 9.75 14.38; H134 4.85 9.19 16.04; H135 5.43 10.72 17.55; H136 7.41 12.10 19.14; H137 6.74 13.74 19.17; H138 5.68 12.31 19.40; H181 5.01 15.36 15.66; H182 5.59 14.99 15.97", "the surface after the step": "Ru51 8.06 12.50 10.15; Ru71 5.43 12.52 10.15; Ru75 6.79 10.23 10.03; O77 5.15 12.86 12.05; O78 4.96 9.92 12.20; Ru93 6.32 11.37 12.30; O97 7.87 12.68 12.13; O109 6.93 14.63 13.95; O110 3.65 12.97 14.17; O112 4.20 15.30 13.69; Ru117 5.34 13.73 14.05; O118 7.87 10.36 12.86; H181 5.32 14.02 15.61"}}], "notes_on_the_results": {"doubts": ["This is one patch of 1.6 nm², whose sites differ from each other and from other patches', and it has many forms of much the same energy. Its thickness and oxygen content were set, and not calculated. In r²SCAN+rVV10 some of its Ru have weak moments, which weren't checked against a measurement.", "The layer is crowded, in that its weakest molecule gains 1.1 eV less than a lone one in r²SCAN+rVV10. Any one molecule's loss can relieve that, so a fast loss may only thin the layer."]}, "run_times": ["a run of the DFT code that needed more memory, 14 runs (167 to 182 atoms): 868 to 5,684 s each on 16 vCPUs (AMD EPYC, Intel Xeon).", "r²SCAN+rVV10 relaxation, with the learned potential PET-MAD choosing the steps, 6 runs (167 to 182 atoms): 1,040 to 4,199 s each on 32 vCPUs (AMD EPYC, Intel Xeon).", "r²SCAN+rVV10 single point, with a search for lower electronic states, 9 runs (167 to 182 atoms): 837 to 4,859 s each on 16 vCPUs (AMD EPYC, Intel Xeon).", "r²SCAN+rVV10 relaxation of a molecule in the DFT code, with the learned potential PET-MAD choosing the steps, 2 runs (2 to 15 atoms): 13 to 31 s each on 8 vCPUs (AMD EPYC).", "r²SCAN+rVV10 single point of a molecule in the DFT code, with a search for lower electronic states, 2 runs (2 to 15 atoms): 18 to 32 s each on 8 vCPUs (AMD EPYC).", "search for the step's paths with the learned potential PET-MAD and D3(BJ) (182 atoms): 6,465 s on 32 vCPUs (Intel Xeon).", "r²SCAN+rVV10 search for saddles and their ends in the DFT code, with the learned potential PET-MAD choosing the steps (182 atoms): 10,515 s on 32 vCPUs (Intel Xeon).", "anneals by molecular dynamics, and relaxations with a learned potential, and not DFT (167 atoms): 66 s on one shared H100.", "rev-vdW-DF2 single point, with a search for lower electronic states, 2 runs (167 to 180 atoms): 849 to 1,858 s each on 16 vCPUs (Intel Xeon).", "optB88-vdW single point, with a search for lower electronic states, 2 runs (167 to 180 atoms): 1,595 to 2,339 s each on 16 vCPUs (Intel Xeon).", "RPBE single point, with a search for lower electronic states, 2 runs (167 to 180 atoms): 800 to 1,672 s each on 16 vCPUs (AMD EPYC, Intel Xeon).", "rev-vdW-DF2 single point of a molecule in the DFT code, with a search for lower electronic states, 2 runs (2 to 15 atoms): 10 to 21 s each on 8 vCPUs (AMD EPYC).", "optB88-vdW single point of a molecule in the DFT code, with a search for lower electronic states, 2 runs (2 to 15 atoms): 10 to 22 s each on 8 vCPUs (AMD EPYC).", "RPBE single point of a molecule in the DFT code, with a search for lower electronic states, 2 runs (2 to 15 atoms): 6 to 12 s each on 8 vCPUs (AMD EPYC).", "rev-vdW-DF2 single points on 4 structures in the DFT code, with a search for lower electronic states (182 atoms): 5,606 s on 16 vCPUs (Intel Xeon).", "optB88-vdW single points on 4 structures in the DFT code, with a search for lower electronic states (182 atoms): 3,048 s on 16 vCPUs (AMD EPYC).", "RPBE single points on 4 structures in the DFT code, with a search for lower electronic states (182 atoms): 6,575 s on 16 vCPUs (Intel Xeon).", "r²SCAN+rVV10 force constants by finite differences in the DFT code, 7 runs (167 to 182 atoms): 967 to 9,036 s each on 32 vCPUs (AMD EPYC, Intel Xeon).", "r²SCAN+rVV10 force constants by finite differences in the DFT code, 2 runs (2 to 15 atoms): 25 to 531 s each on 8 vCPUs (AMD EPYC, Intel Xeon)."]}